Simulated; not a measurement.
{"formula": "BaGa2Se4", "space_group": "Cccm", "property": "Seebeck coefficient against doping and temperature", "of": {"carriers": "holes"}, "method": {"name": "Boltzmann equation at a constant relaxation time, on HSE06's bands with spin–orbit coupling, as our own script fitted them to its levels and r²SCAN's", "program": "The DFT code and BoltzTraP2 26.3.1", "known_error": "In our only tests with gaps over 1 eV in r²SCAN, on three oxides and TiCoSb, whose gaps reach 2.2 eV, it fell short of all 14 measured coefficients, typically by a third. Our checks add no k-points between the lines that a note describes, so a value can occasionally be off by several times what they show, above all where many bands cross near an edge, as in a supercell."}, "notes": ["Each mass is that of one parabolic band with as many holes and the same conductivity or Seebeck coefficient.", "The values without an axis are for grains of all orientations side by side.", "While one sign of carrier conducts, the coefficient depends on how the relaxation time changes with energy, and not on its length. The second set of values has scattering in proportion to the density of states, which in doped crystals missed measurements by more, nearly always falling short, and sometimes had the wrong sign.", "Doping only moves the Fermi level in the static crystal's bands, which is crude at 10²¹ per cm³. Phonon drag and polarons are left out, and whether the crystal can be so doped or so heated isn't calculated.", "The remaining notes are on the crystal's structure and ground state.", "The gap in r²SCAN+rVV10 is typically 20 to 30% too narrow, by our tests."], "structure": {"cell": {"a": 6.269, "b": 11.285, "c": 11.334}, "sites": [["Ba", "4a", 0, 0, 0.25], ["Ga", "8l", 0.0007, 0.2573, 0], ["Se", "8k", 0.25, 0.25, 0.163], ["Se", "8l", 0.2405, 0.9131, 0]], "relaxed_in": "r²SCAN+rVV10", "starting_structure": "a calculated one from the Materials Project"}, "values": {"net_doping_per_cm3": [1e+18, 1e+19, 1e+20, 1e+21], "seebeck_coefficient_microvolt_per_K": {"300 K": [506, 315, 164, 58], "600 K": [643, 446, 259, 100], "900 K": [702, 504, 310, 129]}, "seebeck_coefficient_with_scattering_by_density_of_states_microvolt_per_K": {"300 K": [406, 216, 80, 31], "600 K": [539, 344, 169, 58], "900 K": [615, 418, 230, 80]}, "seebeck_coefficient_by_axis_microvolt_per_K": {"a": {"300 K": [537, 345, 182, 59], "600 K": [661, 464, 272, 103], "900 K": [713, 515, 319, 133]}, "b": {"300 K": [491, 300, 151, 55], "600 K": [630, 434, 249, 95], "900 K": [694, 496, 302, 124]}, "c": {"300 K": [496, 306, 158, 58], "600 K": [636, 439, 254, 99], "900 K": [699, 501, 307, 128]}}, "conductivity_over_relaxation_time_1e18_per_ohm_m_s": {"300 K": [0.028, 0.27, 2.4, 23], "600 K": [0.024, 0.24, 2.4, 22], "900 K": [0.022, 0.22, 2.2, 19]}, "conductivity_over_relaxation_time_by_axis_1e18_per_ohm_m_s": {"a": {"300 K": [0.023, 0.23, 2.4, 26], "600 K": [0.025, 0.25, 2.5, 25], "900 K": [0.024, 0.24, 2.4, 23]}, "b": {"300 K": [0.033, 0.32, 2.6, 22], "600 K": [0.026, 0.25, 2.4, 21], "900 K": [0.022, 0.22, 2.2, 19]}, "c": {"300 K": [0.027, 0.26, 2.3, 20], "600 K": [0.022, 0.22, 2.1, 19], "900 K": [0.02, 0.2, 1.9, 17]}}, "fermi_level_below_the_valence_band_top_eV": {"300 K": [-0.08, -0.02, 0.06, 0.23], "600 K": [-0.23, -0.11, 0.02, 0.21], "900 K": [-0.42, -0.24, -0.05, 0.19]}, "conductivity_mass_in_electron_masses": {"300 K": [1.0, 1.0, 1.2, 1.2], "600 K": [1.2, 1.2, 1.2, 1.3], "900 K": [1.3, 1.3, 1.3, 1.4]}, "seebeck_mass_in_electron_masses": {"300 K": [1.1, 1.1, 1.5, 2.0], "600 K": [1.6, 1.6, 1.7, 1.8], "900 K": [1.7, 1.7, 1.7, 1.7]}, "highest_power_factor_over_relaxation_time_1e10_W_per_m_K2_s": {"300 K": 8.8, "600 K": 24, "900 K": 34}, "doping_at_that_power_factor_per_cm3": {"300 K": 4e+20, "600 K": 5e+20, "900 K": 6e+20}, "seebeck_coefficient_at_that_power_factor_microvolt_per_K": {"300 K": 95, "600 K": 139, "900 K": 164}, "with_a_coefficient_of_at_least_100_microvolt_per_K": {"highest_power_factor_over_relaxation_time_1e10_W_per_m_K2_s": {"300 K": 8.7}, "doping_at_that_power_factor_per_cm3": {"300 K": 4e+20}, "seebeck_coefficient_at_that_power_factor_microvolt_per_K": {"300 K": 100}}, "gap_of_these_bands_eV": 2.66}, "ground_state": {"method": "r²SCAN+rVV10", "program": "dft", "energy_above_hull_meV_per_atom": 0, "magnetic_order": "none"}, "notes_on_the_results": {"notes": ["The bands are r²SCAN's, corrected by a fit to HSE06's own levels at 37 k-points. Near the edges the fit misses a point that is left out of it by about 4 meV, on average.", "The bands have a gap of 2.66 eV, against a gap of 2.11 eV in r²SCAN with spin–orbit coupling.", "Within 0.3 eV of their top, the valence bands have maxima at Γ (one valley), at Γ (one valley, 0.09 eV lower) and at a point near k = (0, 0, 0.17) (2 valleys, 0.19 eV lower). Here k is in the reciprocal axes of the conventional cell. Valleys with a barrier of under 15 meV between them count as one. Where two bands cross, the interpolation can make the crossing look like a valley.", "The sums count the calculated bands' states within 1.2 eV of the band edges, with BoltzTraP2's limit on the Fermi function's argument (fd._FD_XMAX) set to 60. For the second set, our script finds the mean squared velocity at each energy in bins of 0.005 meV, on up to eight randomly shifted k-meshes.", "BoltzTraP2 interpolated the bands from 321 k-points that symmetry leaves distinct, and misses further points near the edges by about 1 meV. The crystal's lattice planes lie up to 11.3 Å apart, so each k-point near a band edge was put on a line of 12 across the zone, at right angles to those planes. As a check, the sums were repeated with lines of half as many, and with a Fourier series that is smoother from one line to the next, each time with other random shifts. That changes the given tables of Seebeck coefficients and conductivities by 4% or less, with a coefficient's size taken as at least 86 μV/K and at most 500.", "The highest power factor is sought among the dopings of 10¹⁷ to 10²¹ per cm³ that give the coefficient the carriers' own sign, and leave the Fermi level within 0.5 eV of the gap. At 300 K its coefficient is under 100 μV/K in size, so the carriers' own conduction of heat would leave a poor thermoelectric."]}, "run_times": {"this_property": ["r²SCAN single point, 2 runs (14 atoms): 8 s (24 k-points) and 24 s (108 k-points) on 4 vCPUs.", "r²SCAN single point with band energies, 3 runs (14 atoms, 24 k-points): from 9 s (bands at 6 k-points) to 20 s (bands at 50 k-points) on 4 vCPUs, summing to 45 s.", "r²SCAN+SOC single point with band energies, 6 runs (14 atoms, 24 k-points): from 18 s (bands at 7 k-points) to 51 s (bands at 80 k-points) on 16 vCPUs (AMD EPYC), summing to 2.9 min.", "Gaussian-process model of a hybrid's correction to the bands, 3 runs: 1 to 2 s each on 4 vCPUs (AMD EPYC), summing to 5 s.", "HSE06+SOC single point with band energies, 5 runs (14 atoms, 16 k-points, bands at 6 k-points, light settings): 64 to 78 s each on 32 vCPUs (AMD EPYC), summing to 6.2 min.", "r²SCAN+SOC single point with band energies, 3 runs (14 atoms, 24 k-points): from 2.3 min (bands at 64 k-points) to 2.5 min (bands at 63 k-points) on 16 vCPUs (Intel Xeon), summing to 7.1 min.", "BoltzTraP2, band interpolation and Boltzmann transport, 3 runs (14 atoms, 12 bands): from 9 s (321 irreducible k-points) to 11 s (229 irreducible k-points) on 4 vCPUs (AMD EPYC), summing to 31 s.", "BoltzTraP2, band interpolation and search for valleys (14 atoms, 12 bands, 136 irreducible k-points): 2 s on 4 vCPUs (AMD EPYC).", "Together these used 6.1 vCPU-hours."]}}